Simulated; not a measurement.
{"series": "Guests put into the same voids of amorphous Ta₂N, in which only the guest changes", "guest": "Ru", "host": "amorphous Ta₂N", "what": "One extra Ru atom, put in turn into each cell's roomiest void and the roomiest that lies 4.5 Å or more from that, and the lowest way that was found out of the place in which it comes to rest. That can be the site of a host atom, which it has pushed away. These are single hops, often uphill or with neighbours moving too, and not a path across the film.", "method": "Plane-wave PAW DFT in our DFT code, in neutral cells at the host's own lattice, with a Gaussian smearing of 0.1 eV and no vibrational terms. r²SCAN relaxed the atoms to about 0.025 eV/Å, and ran climbing-image elastic bands to 0.06, at the one k-point (¼, ¼, ¼) and without the program's default test that a top has only one unstable direction. Its energies are single points with a search for lower electronic states, on a shifted 2×2×2 mesh, with a smooth cutoff centred on 510 eV, and are extrapolated to no smearing. PBEsol and RPBE have the same structures, scaled to the host's volume in that functional, with no relaxation or search of their own, so a very low barrier can come out negative. They start from r²SCAN's state, or for a foreign guest from V to Ni afresh, with a moment on it.", "search": "The learned potential PET-MAD-S 1.6 let the guest fall, up to six times, to any lower state that it found within 2 Å or behind a barrier under 0.3 eV. It then pulled it in up to 16 directions until it rested in a well 2 Å or more away, and relaxed up to six of those paths. r²SCAN ran up to four of the lowest. From r²SCAN's start, the learned potential PET-MAD then made bands to up to 32 points around the guest, and r²SCAN ran up to three of the lowest. Where r²SCAN met a lower start, both searches proposed again from there, for up to six rounds in all. r²SCAN's lowest band from the last start that moves the guest 1.8 Å or more is given, with any that ends in a well preferred. In 2 of the voids a like guest's result pointed to a much lower path or site, so its path, or its whole structure with this guest in its place, was tried too, with more rounds from any lower start. In 1 of the voids a lower site or path from a second search for this guest was tried too, with more rounds from any lower start. Most other guests had no second search.", "definitions": "The solution energy is the cell's with the guest, less the host's and that of an atom of the guest's element. Where the host relaxed to a lower state once the guest was taken out, that state is the reference (host_settled_by_eV). The barrier is the path's top over its start, and the top over the element is the sum of those two. Any settling of the glass along the path counts in its top and end. An element's reference is its crystal, relaxed in each functional: hexagonal close-packed Ru. A rate is (kT/h) exp(−barrier/kT), with that prefactor assumed, for a guest that is already at the start. It ignores the hop back, and so is no rate of diffusion. Neighbours lie within 0.45 Å of the sum of the two covalent radii. Charges and volumes are Bader's, and are null where the program warned of unstable basins at or beside the guest, and for Be, whose charges proved erratic. Moments are Hirshfeld's, and in a host that is otherwise no magnet a small one on the cell alone may be an artefact. atoms_near lists those within 3.6 Å of the guest, by their x, y and z from it in Å. band is at the one k-point, and gives each image's distance of the guest from its start in Å, and its energy in eV. Of the other bands, an unfinished one was usually stopped as too high, so its top is no saddle, and one to no well ends under 0.05 eV below its top. band's_warnings are the program's own codes. estimated_change_at_a_relaxed_volume_eV comes from the pressures and the bulk modulus, and isn't included in any value.", "lab_check": "This missed its check. It rests on three loose measurements of Cu's activation energy, with a mark of 25% on average. The last probably includes the energy of solution, and our mean top over the element is 58% under it. We found no value that we could use for amorphous Ta–N, Ta–Si–N, Ti–Si–N, W–N or a carbide. In 32 scored cases in metallic glasses the same barrier was on average 53% off, and too low in all. So these single hops' barriers and rates shouldn't be taken for those of long-range diffusion. No solution energy was checked.", "known_errors": "Sites differ, so in nitrides and carbides a case's mean solution energy has a standard error of about 0.24 eV (34% of its typical size), and its mean barrier one of 0.23 eV (18%). In other hosts those are 0.16 eV (26%) and 0.18 eV (16%). A missed path leaves a barrier too high, and a missed site leaves a solution energy too high and usually its barrier too low. A settling of the glass that no run exposed counts as binding, and leaves a solution energy too low. The later rounds of the search lowered the first round's top by over 0.1 eV in 161 of 791 voids. In 5% of hops the motion across the top is chiefly the host's, so the barrier of the guest's own step may differ. In 15 cases, a search twice as hard from another seed moved 90 solution energies by a mean of 0.24 eV (31% of their mean size): 22 down and 14 up by over 0.1 eV, and at worst by 2.0. It moved 88 barriers by a mean of 0.29 eV (22% of their mean size): 22 down and 24 up by over 0.1 eV, and at worst by 2.5. It moved those 15 cases' mean barriers by a mean of 0.16 eV (12% of their mean size). Going from the one k-point to the mesh moved 1309 barriers of voids and vacancies by a mean of 0.05 eV (5% of their mean size), and a 3×3×3 mesh then moved 16 voids' barriers by a mean of 0.02 eV (1% of their mean size). VASP's r²SCAN, on the same structures, differed from 23 barriers by a mean of 0.005 eV (0.5% of their mean size). The test of a top's order left 13 voids' barriers unchanged, 12 of them in metallic glasses. Three more, in trial cells of nitrides, gave no comparison, as the repeat found a lower start. No larger cell was tried.", "the_host": {"cells": "3 periodic cells with no surface, chosen from four or five for a low energy and no strong Bragg peak, though so small a cell can be partly ordered or demixed. Learned potentials quenched them from the melt (NEP89, under 1 GPa, at about 600 K/ps; PET-MAD-S 1.6 at about 3000 K/ps), with springs to keep hot anions from pairing. The learned PET-MAD-S 1.6 annealed each briefly and kept whichever of 460 or more local disturbances, swaps of unlike atoms among them, lowered it, and r²SCAN relaxed it to about zero stress. Such a glass can still settle further, and a deposited film can be more porous, less pure or crystalline.", "atoms_in_a_cell": {"N": 36, "Ta": 72}, "in_r²SCAN_without_spin": {"density_g_cm3": 14.87, "one_cell's_rough_bulk_modulus_GPa": 240, "states_at_the_Fermi_level_per_eV_and_atom": 0.42, "mean_Bader_charges_e": {"N": -1.76, "Ta": 0.88}}}, "over_the_voids": {"solution_energy_eV": {"count": 6, "mean": {"r²SCAN": -0.07, "PBEsol": -0.22, "RPBE": -0.05}, "r²SCAN's_range": [-1.23, 0.38], "r²SCAN's_standard_error": 0.25, "methods'_agreement_beyond_0.05_eV": {"on_each_member's_sign": {"agree": 5, "disagree": 1}, "on_each_pair's_order": {"agree": 12, "disagree": 1, "too_close_to_tell": 2}}}, "barrier_eV": {"count": 6, "mean": {"r²SCAN": 1.44, "PBEsol": 1.5, "RPBE": 1.34}, "r²SCAN's_range": [0.71, 2.1], "r²SCAN's_standard_error": 0.2, "methods'_agreement_beyond_0.05_eV": {"on_each_member's_sign": {"agree": 6, "disagree": 0}, "on_each_pair's_order": {"agree": 14, "disagree": 1}}}, "top_over_the_element_eV": {"count": 6, "mean": {"r²SCAN": 1.37, "PBEsol": 1.29, "RPBE": 1.29}, "r²SCAN's_range": [0.87, 1.95], "r²SCAN's_standard_error": 0.18, "methods'_agreement_beyond_0.05_eV": {"on_each_member's_sign": {"agree": 6, "disagree": 0}, "on_each_pair's_order": {"agree": 14, "disagree": 1}}}}, "voids": [{"cell": 1, "solution_energy_eV": {"PBEsol": 0.11, "RPBE": 0.07}, "barrier_eV": {"r²SCAN": 1.09, "PBEsol": 1.08, "RPBE": 1.06}, "top_over_the_element_eV": {"RPBE": 1.13}, "end_over_start_eV": {"r²SCAN": 0.31, "PBEsol": 0.42, "RPBE": 0.39}, "log10_of_the_hop's_rate_per_s": {"100 °C": {"r²SCAN": -1.8, "PBEsol": -1.7, "RPBE": -1.4, "spread": 0.4}, "400 °C": {"r²SCAN": 5.0, "PBEsol": 5.0, "RPBE": 5.2, "spread": 0.2}}, "in_r²SCAN": {"start's_distance_from_the_void_Å": 0.2, "at_the_start": {"neighbours": {"N": {"count": 2, "shortest_Å": 2.5, "mean_Å": 2.55}, "Ta": {"count": 9, "shortest_Å": 2.61, "mean_Å": 2.86}}, "charge_e": -0.94, "volume_Å³": 18.5, "moment_μB": 0.0, "atoms_near": "N -0.48 0.68 -2.36; N -1.99 -0.86 1.42; Ta 1.60 1.11 -1.73; Ta -0.94 -2.47 0.22; Ta -0.37 -0.36 2.64; Ta 1.97 -1.77 -0.49; Ta 1.14 2.20 1.16; Ta -0.20 -1.44 -2.37; Ta -1.94 1.53 1.34; N 2.92 0.10 -0.50; Ta 2.63 -0.14 1.76; N -1.12 2.96 0.24; N 1.26 2.95 -0.89; N 1.32 0.94 2.99; N -3.18 1.13 -0.48; Ta -3.43 -0.88 -0.11"}, "host_atoms_displaced_over_1_Å_at_the_start": {"N": 2}, "rise_in_the_cell's_pressure_on_insertion_GPa": 1.66, "estimated_change_at_a_relaxed_volume_eV": {"solution_energy": -0.06, "barrier": -0.05}, "at_the_top": {"neighbours": {"N": {"count": 2, "shortest_Å": 1.93, "mean_Å": 2.0}, "Ta": {"count": 9, "shortest_Å": 2.48, "mean_Å": 3.01}}, "charge_e": -0.29, "volume_Å³": 18.4, "moment_μB": 0.0, "atoms_near": "N -0.41 -1.15 -1.49; N -0.50 1.29 1.55; Ta -2.13 1.28 -0.15; Ta 2.46 -0.46 -0.59; Ta 1.38 0.33 2.33; N 2.43 1.31 0.87; Ta -1.52 -0.15 2.49; N -2.89 -0.45 0.76; Ta 0.72 2.82 1.09; Ta 0.19 -3.01 -1.02; Ta 0.50 -0.64 -3.16; N 2.73 -1.21 1.35; Ta 0.30 2.87 -1.68; Ta -2.27 -1.57 -2.09; N 0.40 1.44 -3.17"}, "moving_most_across_the_top": "the guest", "at_the_end": {"neighbours": {"N": {"count": 3, "shortest_Å": 2.03, "mean_Å": 2.1}, "Ta": {"count": 9, "shortest_Å": 2.49, "mean_Å": 2.97}}, "charge_e": -0.21, "volume_Å³": 16.3, "moment_μB": 0.0}, "jump_Å": 2.79, "neighbours_left_behind": 7, "other_atoms_that_moved_over_1_Å": [], "band": [[0.0, 0.0], [0.1, 0.04], [0.4, 0.33], [0.8, 0.49], [1.4, 0.85], [1.7, 0.96], [2.0], [2.3, 0.44], [2.8, 0.27]], "other_bands'_tops_eV": ["0.97", "3.08 (unfinished)", "3.34 (unfinished)"], "proposed_paths_that_gave_no_band": 1, "moved_with_spin": false, "rise_in_the_cell's_pressure_from_start_to_top_GPa": 0.68}}, {"cell": 1, "solution_energy_eV": {"r²SCAN": 0.23, "PBEsol": -0.13, "RPBE": 0.18}, "barrier_eV": {"r²SCAN": 0.71, "PBEsol": 0.86, "RPBE": 0.8}, "top_over_the_element_eV": {"r²SCAN": 0.94, "PBEsol": 0.73}, "end_over_start_eV": {"r²SCAN": 0.08, "PBEsol": 0.22, "RPBE": 0.19}, "log10_of_the_hop's_rate_per_s": {"100 °C": {"r²SCAN": 3.3, "PBEsol": 1.3, "RPBE": 2.1, "spread": 2.0}, "400 °C": {"r²SCAN": 7.8, "PBEsol": 6.7, "RPBE": 7.2, "spread": 1.1}}, "in_r²SCAN": {"start's_distance_from_the_void_Å": 0.6, "at_the_start": {"neighbours": {"N": {"count": 1, "shortest_Å": 2.22, "mean_Å": 2.22}, "Ta": {"count": 10, "shortest_Å": 2.57, "mean_Å": 2.92}}, "charge_e": -1.02, "volume_Å³": 19.4, "moment_μB": 0.0, "atoms_near": "N -1.37 -1.36 -1.10; Ta 2.04 1.15 -1.04; Ta 0.01 -0.50 -2.55; Ta -1.47 2.10 0.48; Ta 1.08 -1.85 1.65; Ta -2.21 -1.41 0.80; N -1.03 -0.88 2.46; Ta -2.57 0.28 -1.63; Ta 0.43 0.53 2.98; Ta 2.52 -1.89 -0.75; Ta -0.26 -3.16 -0.78; Ta 1.23 2.80 1.27; N 2.94 1.38 0.85; N 1.06 -2.39 -2.21"}, "host_atoms_displaced_over_1_Å_at_the_start": {"N": 1}, "rise_in_the_cell's_pressure_on_insertion_GPa": 0.88, "estimated_change_at_a_relaxed_volume_eV": {"solution_energy": -0.02, "barrier": -0.01}, "at_the_top": {"neighbours": {"N": {"count": 1, "shortest_Å": 2.11, "mean_Å": 2.11}, "Ta": {"count": 9, "shortest_Å": 2.41, "mean_Å": 2.87}}, "charge_e": -1.08, "volume_Å³": 19.0, "moment_μB": 0.0, "atoms_near": "N 1.71 1.22 0.19; Ta 0.94 1.10 -1.93; Ta -0.59 -2.25 0.84; Ta -0.70 0.16 2.42; Ta -2.02 1.68 -0.54; Ta 1.38 -2.10 -1.34; Ta 0.23 2.77 0.75; N 0.67 -1.77 2.36; Ta -1.24 -0.64 -2.74; N -2.22 -1.22 1.87; Ta 2.34 1.23 2.23; Ta 3.47 -0.16 0.03"}, "moving_most_across_the_top": "the guest", "at_the_end": {"neighbours": {"N": {"count": 2, "shortest_Å": 1.97, "mean_Å": 2.03}, "Ta": {"count": 8, "shortest_Å": 2.53, "mean_Å": 2.78}}, "charge_e": -0.78, "volume_Å³": 18.3, "moment_μB": 0.0}, "jump_Å": 2.6, "neighbours_left_behind": 6, "other_atoms_that_moved_over_1_Å": ["N 1.1"], "band": [[0.0, 0.0], [0.3, 0.14], [0.5, 0.25], [0.3, 0.28], [0.5, 0.06], [0.5, 0.4], [0.9, 0.69], [1.4, 0.81], [2.2, 0.24], [2.6, 0.13]], "other_bands'_tops_eV": ["0.81", "0.97 (unfinished)", "1.94 (unfinished)", "1.54 (unfinished)"], "moved_with_spin": false, "rise_in_the_cell's_pressure_from_start_to_top_GPa": 0.2}}, {"cell": 2, "solution_energy_eV": {"r²SCAN": 0.38, "PBEsol": 0.43, "RPBE": 0.37}, "barrier_eV": {"r²SCAN": 1.57, "PBEsol": 1.52, "RPBE": 1.49}, "top_over_the_element_eV": {"r²SCAN": 1.95, "PBEsol": 1.95, "RPBE": 1.86}, "end_over_start_eV": {"r²SCAN": 0.53, "PBEsol": 0.46, "RPBE": 0.41}, "log10_of_the_hop's_rate_per_s": {"100 °C": {"r²SCAN": -8.3, "PBEsol": -7.6, "RPBE": -7.2, "spread": 1.1}, "400 °C": {"r²SCAN": 1.4, "PBEsol": 1.8, "RPBE": 2.0, "spread": 0.6}}, "in_r²SCAN": {"start's_distance_from_the_void_Å": 0.1, "at_the_start": {"neighbours": {"Ta": {"count": 9, "shortest_Å": 2.49, "mean_Å": 2.72}}, "charge_e": -1.63, "volume_Å³": 19.3, "moment_μB": 0.0}, "host_atoms_displaced_over_1_Å_at_the_start": {}, "rise_in_the_cell's_pressure_on_insertion_GPa": 2.24, "estimated_change_at_a_relaxed_volume_eV": {"solution_energy": -0.1, "barrier": -0.07}, "at_the_top": {"neighbours": {"N": {"count": 1, "shortest_Å": 2.28, "mean_Å": 2.28}, "Ta": {"count": 10, "shortest_Å": 2.38, "mean_Å": 2.98}}, "charge_e": -1.17, "volume_Å³": 20.2, "moment_μB": 0.0, "atoms_near": "N 0.23 0.04 -2.27; Ta -0.96 -1.39 1.68; Ta 1.11 1.87 -1.10; Ta -0.09 -2.17 -1.23; Ta 1.06 1.59 1.87; Ta -1.79 0.42 -2.40; Ta -3.02 0.26 0.23; Ta 3.28 0.29 0.14; Ta 1.79 -1.16 2.54; N -0.97 -3.16 0.52; N 2.24 2.57 0.50; N -0.51 3.20 1.35; Ta 2.76 -2.28 0.08; Ta 2.26 -0.56 -2.72; N -2.63 0.01 2.46"}, "moving_most_across_the_top": "the guest", "at_the_end": {"neighbours": {"N": {"count": 1, "shortest_Å": 2.16, "mean_Å": 2.16}, "Ta": {"count": 8, "shortest_Å": 2.41, "mean_Å": 2.7}}, "charge_e": -1.29, "volume_Å³": 18.6, "moment_μB": 0.0}, "jump_Å": 3.2, "neighbours_left_behind": 6, "other_atoms_that_moved_over_1_Å": ["Ta 1.5"], "band": [[0.0, 0.0], [0.2, 0.75], [0.2, 1.36], [0.1, 1.2], [0.1, 1.11], [0.6, 1.18], [1.4, 1.49], [2.1, 1.0], [2.4, 1.22], [2.9, 0.5], [3.2, 0.38]], "other_bands'_tops_eV": ["1.49", "1.49 (to no well)", "1.49 (to no well)", "2.04 (unfinished)"], "moved_with_spin": false, "rise_in_the_cell's_pressure_from_start_to_top_GPa": 0.68}}, {"cell": 2, "doubts": ["Some of these results are doubtful; see the notes after them."], "solution_energy_eV": {"r²SCAN": 0.36, "PBEsol": 0.13, "RPBE": 0.34}, "barrier_eV": {"r²SCAN": 1.38, "PBEsol": 1.59, "RPBE": 1.3}, "top_over_the_element_eV": {"r²SCAN": 1.74, "PBEsol": 1.72, "RPBE": 1.65}, "end_over_start_eV": {"r²SCAN": 0.47, "PBEsol": 0.77, "RPBE": 0.52}, "log10_of_the_hop's_rate_per_s": {"100 °C": {"r²SCAN": -5.8, "PBEsol": -8.6, "RPBE": -4.7, "spread": 3.9}, "400 °C": {"r²SCAN": 2.8, "PBEsol": 1.2, "RPBE": 3.4, "spread": 2.2}}, "in_r²SCAN": {"start's_distance_from_the_void_Å": 0.4, "at_the_start": {"neighbours": {"N": {"count": 2, "shortest_Å": 2.07, "mean_Å": 2.09}, "Ta": {"count": 9, "shortest_Å": 2.44, "mean_Å": 2.85}}, "charge_e": -0.73, "volume_Å³": 18.2, "moment_μB": 0.0}, "host_atoms_displaced_over_1_Å_at_the_start": {"N": 1}, "rise_in_the_cell's_pressure_on_insertion_GPa": 2.39, "estimated_change_at_a_relaxed_volume_eV": {"solution_energy": -0.11, "barrier": -0.04}, "at_the_top": {"neighbours": {"N": {"count": 2, "shortest_Å": 2.49, "mean_Å": 2.53}, "Ta": {"count": 9, "shortest_Å": 2.43, "mean_Å": 2.9}}, "charge_e": -0.96, "volume_Å³": 19.3, "moment_μB": 0.0, "atoms_near": "Ta 0.22 0.23 -2.41; N 0.33 2.08 -1.32; Ta -0.49 -2.07 1.33; N -0.54 -0.22 2.51; Ta -0.18 2.59 0.70; Ta -2.14 0.80 1.61; Ta 1.60 0.00 2.34; N 0.24 -2.78 -0.62; Ta -1.65 -2.23 -1.32; N -2.08 2.37 0.07; Ta 2.34 1.87 -1.01; Ta -2.95 0.17 -1.27; Ta 3.32 -0.43 0.05; N 2.98 1.38 1.04; N 2.71 -1.79 -1.36"}, "moving_most_across_the_top": "N, 3.2 Å from the guest", "at_the_end": {"neighbours": {"N": {"count": 1, "shortest_Å": 2.2, "mean_Å": 2.2}, "Ta": {"count": 9, "shortest_Å": 2.5, "mean_Å": 2.85}}, "charge_e": -1.18, "volume_Å³": 20.3, "moment_μB": 0.0}, "jump_Å": 2.87, "neighbours_left_behind": 8, "other_atoms_that_moved_over_1_Å": ["N 2.2", "N 1.4", "N 1.1"], "band": [[0.0, 0.0], [0.9, 0.98], [1.5, 0.74], [1.6, 0.72], [1.6, 0.22], [1.5, 0.88], [1.5, 1.25], [1.6, 0.43], [1.6, 0.34], [2.2, 0.81], [2.9, 0.51]], "band's_warnings": ["neb_end_point"], "other_bands'_tops_eV": ["1.25", "2.83", "3.18 (unfinished)", "3.21 (unfinished)", "3.25 (unfinished)", "3.79 (unfinished)"], "moved_with_spin": false, "rise_in_the_cell's_pressure_from_start_to_top_GPa": 0.44}, "notes_on_the_results": {"doubts": ["The motion across the top is chiefly that of other atoms, so the barrier of the hopping atom's own step may differ."]}}, {"cell": 3, "doubts": ["Some of these results are doubtful; see the notes after them."], "solution_energy_eV": {"r²SCAN": -1.23, "PBEsol": -1.4, "RPBE": -1.05}, "barrier_eV": {"r²SCAN": 2.1, "PBEsol": 2.22, "RPBE": 1.81}, "top_over_the_element_eV": {"r²SCAN": 0.87, "PBEsol": 0.83, "RPBE": 0.76}, "end_over_start_eV": {"r²SCAN": 1.61, "PBEsol": 1.83, "RPBE": 1.29}, "log10_of_the_hop's_rate_per_s": {"100 °C": {"r²SCAN": -15.5, "PBEsol": -17.1, "RPBE": -11.6, "spread": 5.5}, "400 °C": {"r²SCAN": -2.6, "PBEsol": -3.5, "RPBE": -0.4, "spread": 3.1}}, "host_settled_by_eV": {"r²SCAN": 1.76}, "in_r²SCAN": {"start's_distance_from_the_void_Å": 0.2, "at_the_start": {"neighbours": {"N": {"count": 2, "shortest_Å": 2.1, "mean_Å": 2.2}, "Ta": {"count": 10, "shortest_Å": 2.55, "mean_Å": 2.87}}, "charge_e": -0.88, "volume_Å³": 18.0, "moment_μB": 0.0, "atoms_near": "N 1.56 -0.79 1.17; N 1.41 1.58 -0.88; Ta -0.73 -2.23 -1.00; Ta -1.34 2.08 1.00; Ta -2.31 -1.08 1.18; Ta 2.73 0.64 0.28; Ta 1.16 0.01 -2.60; Ta 0.40 0.25 2.87; Ta -1.90 0.15 -2.21; Ta 0.25 -2.32 1.84; Ta -0.13 2.46 -1.86; Ta 2.25 -2.17 -0.44; N 0.45 2.52 2.02; N 1.05 -2.27 -2.17; N -3.08 0.86 1.41"}, "host_atoms_displaced_over_1_Å_at_the_start": {"N": 2}, "rise_in_the_cell's_pressure_on_insertion_GPa": 0.5, "estimated_change_at_a_relaxed_volume_eV": {"solution_energy": -0.01, "barrier": -0.05}, "at_the_top": {"neighbours": {"N": {"count": 1, "shortest_Å": 2.19, "mean_Å": 2.19}, "Ta": {"count": 8, "shortest_Å": 2.48, "mean_Å": 2.89}}, "charge_e": -1.01, "volume_Å³": 20.5, "moment_μB": 0.0, "atoms_near": "N -1.55 0.54 1.45; Ta -0.18 -0.15 -2.47; Ta -1.11 -1.64 1.49; Ta 0.30 2.17 1.32; Ta 0.92 -2.40 -0.72; Ta -1.39 2.32 -1.31; Ta -3.18 0.42 -0.05; Ta 1.60 2.24 -1.72; N -0.98 -3.25 -0.19; N 3.09 1.32 -0.70; Ta -2.48 -1.99 -1.42; N -2.93 -1.79 0.71; N 3.18 -0.99 1.30"}, "moving_most_across_the_top": "N, 5.2 Å from the guest", "at_the_end": {"neighbours": {"N": {"count": 1, "shortest_Å": 2.18, "mean_Å": 2.18}, "Ta": {"count": 9, "shortest_Å": 2.41, "mean_Å": 2.83}}, "charge_e": -1.26, "volume_Å³": 20.3, "moment_μB": 0.0}, "jump_Å": 2.5, "neighbours_left_behind": 7, "other_atoms_that_moved_over_1_Å": ["N 1.7"], "band": [[0.0, 0.0], [0.9, 0.98], [1.6, 0.57], [1.6, 1.09], [1.7, 2.0], [1.9, 1.49], [2.5, 1.62]], "band's_warnings": ["neb_end_point"], "other_bands'_tops_eV": ["2.76", "2.92", "4.35 (unfinished)", "5.14 (unfinished)"], "moved_with_spin": false, "rise_in_the_cell's_pressure_from_start_to_top_GPa": 1.18}, "notes_on_the_results": {"doubts": ["The motion across the top is chiefly that of other atoms, so the barrier of the hopping atom's own step may differ.", "The host settled by 1.8 eV around this guest, so its cell is no longer quite the one that other guests met."]}}, {"cell": 3, "took_the_site_of_a_host_atom": "N", "solution_energy_eV": {"PBEsol": -0.43, "RPBE": -0.23}, "barrier_eV": {"r²SCAN": 1.79, "PBEsol": 1.73, "RPBE": 1.6}, "top_over_the_element_eV": {"r²SCAN": 1.53, "PBEsol": 1.3, "RPBE": 1.38}, "end_over_start_eV": {"r²SCAN": 1.31, "PBEsol": 1.25, "RPBE": 1.13}, "log10_of_the_hop's_rate_per_s": {"100 °C": {"r²SCAN": -11.3, "PBEsol": -10.5, "RPBE": -8.8, "spread": 2.5}, "400 °C": {"r²SCAN": -0.3, "PBEsol": 0.2, "RPBE": 1.1, "spread": 1.4}}, "in_r²SCAN": {"start's_distance_from_the_void_Å": 2.5, "at_the_start": {"neighbours": {"Ta": {"count": 8, "shortest_Å": 2.45, "mean_Å": 2.7}}, "charge_e": -1.45, "volume_Å³": 20.2, "moment_μB": 0.0, "atoms_near": "Ta -1.74 1.61 0.63; Ta 2.50 -0.16 0.30; Ta -1.86 -1.31 -1.15; Ta -0.03 -1.57 2.13; Ta 1.39 2.28 -0.38; Ta 0.74 -2.63 -0.81; Ta 1.40 0.30 -2.58; Ta 0.95 1.27 2.50; N -2.64 0.75 -1.10; N 1.83 -0.60 2.33; N 2.43 -1.28 -1.52; N -1.24 -3.17 -0.35; N -1.16 3.25 -0.36; N 0.93 2.43 -2.37; N -0.97 2.32 2.49"}, "host_atoms_displaced_over_1_Å_at_the_start": {"N": 1, "Ta": 2}, "rise_in_the_cell's_pressure_on_insertion_GPa": 1.98, "estimated_change_at_a_relaxed_volume_eV": {"solution_energy": -0.08, "barrier": -0.05}, "at_the_top": {"neighbours": {"N": {"count": 1, "shortest_Å": 2.47, "mean_Å": 2.47}, "Ta": {"count": 9, "shortest_Å": 2.41, "mean_Å": 2.89}}, "charge_e": -1.07, "volume_Å³": 20.0, "moment_μB": 0.0}, "moving_most_across_the_top": "the guest", "at_the_end": {"neighbours": {"N": {"count": 1, "shortest_Å": 2.12, "mean_Å": 2.12}, "Ta": {"count": 9, "shortest_Å": 2.45, "mean_Å": 2.8}}, "charge_e": -1.06, "volume_Å³": 18.9, "moment_μB": 0.0}, "jump_Å": 2.42, "neighbours_left_behind": 4, "other_atoms_that_moved_over_1_Å": [], "band": [[0.0, 0.0], [0.2, 0.04], [0.6, 0.27], [0.9, 0.91], [1.4, 1.69], [2.0, 1.37], [2.4, 1.21]], "other_bands'_tops_eV": ["1.69", "1.69", "3.06 (unfinished)", "4.94 (unfinished)"], "moved_with_spin": false, "rise_in_the_cell's_pressure_from_start_to_top_GPa": 0.54}}], "run_times": ["a search for paths on the learned potential PET-MAD-S 1.6 (109 atoms): 5,176 s on 16 vCPUs (AMD EPYC).", "r²SCAN relaxations and elastic bands in our DFT code, for a guest in a void, 15 runs (109 atoms): 49 to 153 s each on one H200.", "searches for saddles and their ends with the learned potential PET-MAD, and not DFT, 10 runs (109 atoms): 1,168 to 5,109 s each on 16 vCPUs (AMD EPYC, Intel Xeon).", "searches for lower electronic states, and single points in r²SCAN, PBEsol and RPBE, in our DFT code, 6 runs (108 to 109 atoms): 52 to 141 s each on one H200.", "r²SCAN relaxations and elastic bands in our DFT code, for a guest in a void, 8 runs (109 atoms): 32 to 125 s each on one H100.", "a search for paths on the learned potential PET-MAD-S 1.6, 3 runs (109 atoms): 1,104 to 1,408 s each on 4 vCPUs (Intel Xeon).", "searches for lower electronic states, and single points in r²SCAN, PBEsol and RPBE, in our DFT code, 5 runs (108 to 109 atoms): 56 to 200 s each on one H100.", "r²SCAN relaxation of an element's crystal in our DFT code (2 atoms): 12 s on 8 vCPUs (AMD EPYC).", "PBEsol relaxation of an element's crystal in our DFT code (2 atoms): 9 s on 8 vCPUs (AMD EPYC).", "RPBE relaxation of an element's crystal in our DFT code (2 atoms): 8 s on 8 vCPUs (AMD EPYC)."]}